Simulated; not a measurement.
{"formula": "Hf6Co5Rh", "space_group": "C2/m", "property": "relaxed structure and formation energy", "method": {"name": "r²SCAN", "program": "our DFT code", "known_error": "On magnetic metals in our tests, it missed measured formation enthalpies by 0.08 eV per atom and volumes by 2% on average. Its competing phases and elements may have used any of our builds. Put on one zero, their energies agreed within 0.13 meV per atom in nine of ten, but about one magnetic run in fifty ended in another state."}, "notes": ["A learned potential took the relaxation's first steps, and DFT finished it. No distortion of lower symmetry was looked for, except any that an order of spins or orbitals brings, so the crystal may be unstable against one.", "The values with spin–orbit coupling rest on a further run, with no atom moved and the spins started along c. All the others leave it out. In our tests on six compounds, our DFT code and VASP differed by 0.01 eV per atom on average in the coupling's effect on the formation energy.", "The hull is built from a list of measured and predicted phases of these elements, in the same method. Most of those were relaxed by a learned potential and then loosely by DFT, which in a few left the potential's cell as it was.", "In our tests the cohesive energies of 22 transition metals missed by 0.4 eV per atom on average, and a compound carries its elements' errors in proportion.", "The states at the Fermi level are averaged over about 0.1 eV.", "A label such as Hf1 counts that element's sites, in the structure's order.", "The formation energy is relative to hcp Hf, ferromagnetic fcc Co (lower in r²SCAN than its usual form) and fcc Rh.", "Our list of phases has no other structure of this formula, so none was compared.", "r²SCAN puts the magnetic metals Cr, Fe and Co too low in energy beside many of their compounds, so one that has been made can seem unstable, most of all where that element is among its competing phases. In our tests, the formation energies of CoSb, Co₂P, Zr₂Co, HfCo₂, FeGe, FeSi and Cr₃Si lay about 0.1 to 0.2 eV per atom above measured ones, but those of Pt's alloys with Cr or Fe (CrPt₃, FePt, FePt₃ and Fe₃Pt) lay about as far below.", "r²SCAN can give a metal moments that are too large, or that the real one lacks, and can choose the wrong order."], "structure": {"cell": {"a": 14.728, "b": 4.22, "c": 6.332, "beta": 102.42}, "sites": [["Hf", "4i", 0.1769, 0, 0.3371], ["Hf", "4i", 0.1764, 0, 0.8397], ["Hf", "4i", 0.4999, 0, 0.7544], ["Co", "2a", 0, 0, 0], ["Co", "4i", 0.357, 0, 0.4278], ["Co", "4i", 0.3579, 0, 0.9294], ["Rh", "2c", 0, 0, 0.5]], "relaxed_in": "r²SCAN", "before_relaxation": {"source": "a calculated one from the Alexandria database", "space_group": "C2/m", "cell": {"a": 14.816, "b": 4.158, "c": 6.418, "beta": 102.48}, "sites": [["Hf", "4i", 0.177, 0, 0.3371], ["Hf", "4i", 0.1766, 0, 0.8398], ["Hf", "4i", 0.4998, 0, 0.7564], ["Co", "2a", 0, 0, 0], ["Co", "4i", 0.3573, 0, 0.4283], ["Co", "4i", 0.3582, 0, 0.9298], ["Rh", "2c", 0, 0, 0.5]]}}, "values": {"formation_energy_eV_per_atom": -0.41, "energy_above_hull_meV_per_atom": 91, "cohesive_energy_eV_per_atom": 6.01, "band_gap_eV": 0.0, "states_at_fermi_level_per_eV_per_atom": 0.47, "unenhanced_sommerfeld_coefficient_mJ_per_K2_per_mol_of_atoms": 1.1, "density_g_per_cm3": 12.69, "volume_Å3_per_atom": 16.01, "magnetic_order": "antiferromagnetic", "kind_of_order_is_decided_in_this_method": true, "net_moment_μB_per_formula_unit": 0.0, "formation_energy_with_spin_orbit_eV_per_atom": -0.421, "band_gap_with_spin_orbit_eV": 0.0, "states_at_fermi_level_with_spin_orbit_per_eV_per_atom": 0.45, "dimensions_of_bonding": 3, "is_polar": false, "nearest_neighbours_Å": {"Hf–Co": 2.57, "Hf–Rh": 2.65}, "neighbours": {"Hf1 and Hf2": "6 Co at 2.59 to 2.99 Å, 1 Rh at 3.00 Å and 8 Hf at 3.15 to 3.38 Å", "Hf3": "6 Co (2 at 2.57, 2 at 2.61 and 2 at 2.62 Å), 2 Rh at 2.65 Å and 6 Hf (1 at 3.11, 1 at 3.22 and 4 at 3.30 Å)", "Co1": "8 Hf (4 at 2.62 and 4 at 2.99 Å), 4 Co at 2.94 Å and 2 Rh at 3.17 Å", "Co2": "7 Hf at 2.59 to 2.69 Å and 2 Rh at 2.95 Å", "Co3": "7 Hf (2 at 2.57, 1 at 2.61 and 4 at 2.68 Å) and 2 Co at 2.94 Å", "Rh": "8 Hf (4 at 2.65 and 4 at 3.00 Å) and 6 Co (4 at 2.95 and 2 at 3.17 Å)"}, "lowest_mixture_of_other_formulas": [{"formula": "HfCo", "space_group": "Pm-3m", "share_of_atoms": 0.833, "formation_energy_eV_per_atom": -0.412, "structure_is_from": "the Materials Project"}, {"formula": "HfRh", "space_group": "Cmcm", "share_of_atoms": 0.167, "formation_energy_eV_per_atom": -0.946, "structure_is_by_analogy": true}], "energy_above_that_mixture_meV_per_atom": 91}, "notes_on_the_results": {"notes": ["The relaxed crystal is itself among the listed phases, one from Alexandria."]}, "run_times": {"relaxation_and_ground_state": ["The learned potential PET-OMat, first guess at the structure, which DFT may not use (12 atoms): 6 s on 4 vCPUs (AMD EPYC).", "Our DFT code, r²SCAN single point, 3 runs (12 atoms): from 23 s (240 k-points, light settings) to 37 s (64 k-points, spin-polarised) on 4 vCPUs (AMD EPYC), summing to 96 s.", "Our DFT code, r²SCAN single point, 16 runs (spin-polarised): from 20 s (12 atoms, 240 k-points, light settings) to 2.6 min (24 atoms, 240 k-points) on 16 vCPUs (AMD EPYC), summing to 17 min.", "Our DFT code, r²SCAN relaxation, 3 runs (spin-polarised, 5 steps): from 50 s (12 atoms, 200 k-points) to 90 s (24 atoms, 120 k-points) on 16 vCPUs (AMD EPYC), summing to 3.2 min.", "Our DFT code, r²SCAN single point, 3 runs (24 atoms, 120 k-points, spin-polarised, light settings): 66 s to 2.2 min each on 16 vCPUs (AMD EPYC), summing to 5.0 min.", "Our DFT code, r²SCAN single point with band energies, 2 runs (24 atoms, 240 k-points, spin-polarised): 3.2 min (bands at 165 k-points) and 3.8 min (bands at 164 k-points) on 16 vCPUs (AMD EPYC).", "Our DFT code, r²SCAN single point with density of states (24 atoms, 60 k-points, 480-point k-mesh for the density of states, spin-polarised): 2.2 min on 16 vCPUs (AMD EPYC).", "Our DFT code, r²SCAN+SOC single point with density of states (24 atoms, 60 k-points, 480-point k-mesh for the density of states): 8.5 min on 16 vCPUs (AMD EPYC).", "Together these used 12 vCPU-hours."]}}